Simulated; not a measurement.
{"formula": "Tl4Au6S5", "space_group": "P31m", "property": "relaxed structure and formation energy", "method": {"name": "r²SCAN+rVV10", "program": "our DFT code"}, "notes": ["A learned potential took the relaxation's first steps, and DFT finished it. No distortion of lower symmetry was looked for, except any that an order of spins or orbitals brings, so the crystal may be unstable against one.", "The values with spin–orbit coupling rest on a further run, with no atom moved. All the others leave it out. In our tests on six compounds, our DFT code and VASP differed by 0.01 eV per atom on average in the coupling's effect on the formation energy.", "The hull is built from a list of measured and predicted phases of these elements, in the same method. Most of those were relaxed by a learned potential and then loosely by DFT, which in a few left the potential's cell as it was.", "In our tests the cohesive energies of 22 transition metals missed by 0.4 eV per atom on average, and a compound carries its elements' errors in proportion.", "Without spin–orbit coupling, which lowers free atoms of Tl, Pb, Bi and Po, the cohesive energy is too high.", "A label such as Tl1 counts that element's sites, in the structure's order.", "The formation energy is relative to hcp Tl, fcc Au and orthorhombic S₈.", "Our list of phases has no other structure of this formula, so none was compared.", "Without spin–orbit coupling, a narrow gap in r²SCAN+rVV10 of a compound of Sb, Te, Hg or Tl can be too wide as well as too narrow.", "With spin–orbit coupling a gap in r²SCAN+rVV10 is usually too narrow, so it needn't be nearer the real one than the gap without."], "values": {"formation_energy_eV_per_atom": -0.22, "energy_above_hull_meV_per_atom": 67, "cohesive_energy_eV_per_atom": 3.4, "band_gap_eV": 0.97, "gap_is_direct": false, "least_direct_gap_eV": 1.2, "density_g_per_cm3": 9.36, "volume_Å3_per_atom": 25.56, "magnetic_order": "none", "formation_energy_with_spin_orbit_eV_per_atom": -0.17, "band_gap_with_spin_orbit_eV": 0.84, "least_direct_gap_with_spin_orbit_eV": 1.09, "dimensions_of_bonding": 3, "is_polar": true, "nearest_neighbours_Å": {"Au–S": 2.32, "Tl–S": 3.04, "Tl–Au": 3.17}, "neighbours": {"Tl1": "6 S (3 at 3.04 and 3 at 3.43 Å)", "Tl2": "6 Au (2 at 3.17, 2 at 3.38 and 2 at 3.59 Å) and 5 S (2 at 3.28, 1 at 3.59 and 2 at 3.60 Å)", "Au": "2 S at 2.32 Å (173° apart), 1 Au at 3.02 Å and 3 Tl (1 at 3.17, 1 at 3.38 and 1 at 3.59 Å) [2 more Au at 3.41 Å]", "S1": "3 Au at 2.32 Å and 3 Tl at 3.28 Å", "S2": "2 Au at 2.32 Å (81° apart) and 2 Tl at 3.04 and 3.43 Å"}, "lowest_mixture_of_other_formulas": [{"formula": "Tl2Au4S3", "space_group": "Pmmn", "share_of_atoms": 0.9, "formation_energy_eV_per_atom": -0.273, "structure_is_from": "the Materials Project"}, {"formula": "Tl2S", "space_group": "P3", "share_of_atoms": 0.1, "formation_energy_eV_per_atom": -0.418, "structure_is_from": "the Materials Project"}], "energy_above_that_mixture_meV_per_atom": 67}, "structure": {"cell": {"a": 9.91, "c": 4.507}, "sites": [["Tl", "1a", 0, 0, 0], ["Tl", "3c", 0.4109, 0, 0.4131], ["Au", "6d", 0.1757, 0.7324, 0.8432], ["S", "2b", "1/3", "2/3", 0.1171], ["S", "3c", 0.7671, 0, 0.5617]], "relaxed_in": "r²SCAN+rVV10", "before_relaxation": {"source": "a calculated one, made by putting other elements into a structure from the Materials Project or the Crystallography Open Database and relaxing it with the learned potential PET-OMat", "space_group": "P31m", "cell": {"a": 9.991, "c": 5.112}, "sites": [["Tl", "1a", 0, 0, 0], ["Tl", "3c", 0.4141, 0, 0.4419], ["Au", "6d", 0.1751, 0.7286, 0.8418], ["S", "2b", "1/3", "2/3", 0.0889], ["S", "3c", 0.7668, 0, 0.6018]]}}, "notes_on_the_results": {"notes": ["Through its 6 S, Tl1 shares faces with 2 Tl, edges with 6 Tl, and corners with 6 Tl (Tl–S–Tl 122 to 150°). Through its 5 S, Tl2 shares edges with 6 Tl, and corners with 4 Tl (Tl–S–Tl 122 to 157°). That count leaves out Au.", "The crystal's strongest bonds, judged by their lengths, formed layers before its relaxation, and now form a three-dimensional network. A bond that joins them, Tl–S, has shortened from 3.86 to 3.43 Å.", "No moments survive from a start with parallel spins.", "The band gap is indirect, from Γ to L. The least direct gap lies at L."], "on_the_method": {"known_error": "On compounds with a large volume per atom in our tests, it missed measured formation enthalpies by 0.06 eV per atom and volumes by 1.7% on average. Its competing phases and elements may have used any of our builds. Put on one zero, their energies agreed within 0.13 meV per atom in nine of ten, but about one magnetic run in fifty ended in another state."}}, "run_times": {"relaxation_and_ground_state": ["The learned potential PET-MAD, first guess at the structure, which DFT may not use (15 atoms): 10 s on 4 vCPUs (AMD EPYC).", "Our DFT code, r²SCAN+rVV10 single point, 2 runs (15 atoms): 38 s (54 k-points) and 65 s (45 k-points, spin-polarised) on 4 vCPUs (Intel Xeon).", "Our DFT code, r²SCAN+rVV10 relaxation, 2 runs (15 atoms): 23 s (45 k-points, 7 steps) and 24 s (128 k-points, 2 steps) on 16 vCPUs (Intel Xeon).", "Our DFT code, r²SCAN+rVV10 single point with band energies, 2 runs (15 atoms, 81 k-points): 21 s (bands at 59 k-points) and 21 s (bands at 39 k-points) on 16 vCPUs (Intel Xeon).", "Our DFT code, r²SCAN+rVV10+SOC single point with band energies, 2 runs (15 atoms, 54 k-points): 31 s (bands at 10 k-points) and 42 s (with a search for the band edges over many further k-points) on 16 vCPUs (Intel Xeon).", "Together these used 51 vCPU-minutes."]}}